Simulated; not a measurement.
{"formula": "CsCa2Cr2H11", "space_group": "I4/mmm", "property": "magnetic ground state among collinear orders", "method": {"name": "r²SCAN", "program": "dft", "known_error": "On insulators without a U in our tests, it told rightly whether a magnet has a net moment or is an antiferromagnet in 124 of 135, missed measured ordered moments by 0.4 μB on average, and gave an order to 9 of 22 that really have none. Its competing phases and elements may have used any of our builds. Put on one zero, their energies agreed within 0.13 meV per atom in nine of ten, but about one magnetic run in fifty ended in another state."}, "notes": ["The moments are spins alone, and a site's is that within a sphere whose radius is about 0.4 of its atom's shortest bond."], "caution": "Some of these results are doubtful; see the notes after them.", "values": {"magnetic_order": "antiferromagnetic", "kind_of_order_is_decided_in_this_method": true, "net_moment_μB_per_formula_unit": 0.0, "site_moments_μB": {"Cr": [2.04, -2.04]}, "list_of_orders": [{"order": "the ground state's order (spins opposed in all of the Cr–Cr pairs at 3.63 Å, all at 5.11 Å and none at 5.36 Å)", "energy_meV_per_magnetic_atom": -39}, {"order": "spins opposed in all of the Cr–Cr pairs at 3.63 Å, half at 5.11 Å and all at 5.36 Å", "energy_meV_per_magnetic_atom": -39}, {"order": "spins opposed in all of the Cr–Cr pairs at 3.63 Å, half at 5.11 Å and half at 5.36 Å", "energy_meV_per_magnetic_atom": -37}, {"order": "spins opposed in all of the Cr–Cr pairs at 3.63 Å, none at 5.11 Å and none at 5.36 Å", "energy_meV_per_magnetic_atom": -32}, {"order": "parallel spins", "energy_meV_per_magnetic_atom": 0}]}, "structure": {"cell": {"a": 5.361, "c": 14.034}, "sites": [["Cs", "2a", 0, 0, 0], ["Ca", "4d", 0, 0.5, 0.25], ["Cr", "4e", 0, 0, 0.3724], ["H", "2b", 0, 0, 0.5], ["H", "4e", 0, 0, 0.2522], ["H", "16m", 0.2231, 0.2231, 0.3551]], "relaxed_in": "r²SCAN", "starting_structure": "a calculated one, made by putting other elements into a structure from the Materials Project or the Crystallography Open Database and relaxing it with the learned potential PET-OMat"}, "ground_state": {"method": "r²SCAN", "program": "dft", "energy_above_hull_meV_per_atom": 0}, "notes_on_the_results": {"notes": ["By their coarse meshes of k-points, the list's energies can be several meV off.", "Spins are opposed in all of the Cr–Cr pairs at 3.58 Å and in all at 5.12 Å. The spins form alternating (001) layers, 3.4 to 3.6 Å apart.", "This is the lowest state found from nine collinear starts. The list's distances and energies, per Cr, are from rougher runs with fewer k-points, on the structure relaxed from parallel spins. With the two compared states relaxed and with the full k-points, this state lies 41 meV per Cr below parallel spins. The list leaves out further states, from −7.8 up.", "Without a U, the gap in r²SCAN of a compound with moments on an open d shell can be several times too narrow."]}}